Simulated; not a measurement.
{"formula": "MgZr3O", "space_group": "Cmcm", "property": "Bader charges", "method": {"name": "r²SCAN, with Bader's analysis of the density", "program": "our DFT code", "known_error": "In our tests on over 100 crystals, our DFT code's and VASP's mean charges of an element differed by 0.01 e in the median, and by about 0.3 e at most, in perchlorates, where our DFT code's match a calculation with all the electrons."}, "notes": ["Sites are numbered by element in the order of the structure's list, and are given only where an element's atoms differ by 0.05 e or more.", "A Bader charge is not an oxidation state: in a salt it's usually smaller, and in an alloy it also counts how the atoms share the space.", "Our own script averages the atoms' charges, and gives any maximum of the density on a bond between two like atoms of a non-metal or metalloid to those atoms.", "Electrons between the atoms, as in an electride, count as an atom's unless the density has a maximum there."], "values": {"mean_charges_e": {"Mg": 1.36, "Zr": 0.05, "O": -1.51}, "charges_of_unlike_sites_e": {"Zr1": 0.39, "Zr2": -0.12}, "mean_basin_volumes_Å3": {"Mg": 7.3, "Zr": 24.9, "O": 10.5}}, "structure": {"cell": {"a": 3.322, "b": 11.809, "c": 9.435}, "sites": [["Mg", "4c", 0, 0.2521, 0.25], ["Zr", "4c", 0, 0.9759, 0.25], ["Zr", "8f", 0, 0.3755, 0.5249], ["O", "4a", 0, 0, 0]], "relaxed_in": "r²SCAN", "starting_structure": "a calculated one from the Alexandria database"}, "ground_state": {"method": "r²SCAN", "program": "our DFT code", "energy_above_hull_meV_per_atom": 85, "magnetic_order": "none"}, "run_times": {"this_property": ["Our DFT code, r²SCAN single point with Bader charges (10 atoms, 576 k-points): 40 s on 4 vCPUs (AMD EPYC)."]}}